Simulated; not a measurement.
{"formula": "Ba3InSe4Br", "space_group": "I4/mcm", "property": "point defect", "of": {"defect": "Se vacancy"}, "method": {"name": "HSE06 supercell at one k-point, with the atoms held where r²SCAN+rVV10 left them after a search in PBEsol, and corrected for its size", "program": "VASP 6.6.1, with our DFT code for the band gap and the permittivities, and pydefect 0.10.1 for the correction", "known_error": "Seven anion vacancies' levels were 0.5 eV from measured ones on average."}, "notes": ["Charges from +2 to 0 were calculated, in a supercell of 54 atoms whose images lie 9.7 Å apart. There, at one mean-value k-point, away from Γ, VASP relaxed eight defect structures with PBEsol, and then, with r²SCAN+rVV10, the best at each charge that the defect held. A relaxation stops, often at its first step in the second functional, once it is predicted to gain under 4 meV more in the first or 8 meV in the second, and that gain is counted. One that runs out of steps may have up to 50 meV left. The size correction (after Kumagai and Oba) uses a static permittivity of 16 to 20 by axis.", "Only the nearest neighbours are listed, so longer bonds may be left out.", "The remaining notes are on the crystal's structure and ground state.", "The gap in r²SCAN+rVV10 is typically 20 to 30% too narrow, by our tests."], "caution": "Some of these results are doubtful; see the notes after them.", "values": {"host_band_gap_eV": 3.15, "stable_charges": null, "transition_levels": [{"charges": "+2/0", "above_valence_band_eV": 1.38, "below_conduction_band_eV": 1.77}]}, "structure": {"cell": {"a": 8.663, "c": 14.992}, "sites": [["Ba", "4a", 0, 0, 0.25], ["Ba", "8h", 0.1506, 0.6506, 0], ["In", "4b", 0, 0.5, 0.25], ["Se", "16l", 0.1614, 0.6614, 0.3578], ["Br", "4c", 0, 0, 0]], "relaxed_in": "r²SCAN+rVV10", "starting_structure": "a calculated one from the Open Quantum Materials Database"}, "ground_state": {"method": "r²SCAN+rVV10", "program": "our DFT code", "energy_above_hull_meV_per_atom": 0, "magnetic_order": "none"}, "notes_on_the_results": {"notes": ["VASP then ran HSE06 on three of the defect's structures and on the perfect cell, with the atoms held. Those are the states that were stable in r²SCAN or might become so, and the hybrid hasn't tested any other charge. The valence-band top is the perfect cell's highest level, moved by r²SCAN's step from its k-point to the true top, and the gap of 3.1 eV is HSE06's by our DFT code.", "The study in r²SCAN has these doubts. A separate search, for the crystal's doping limits, found this defect lower, with a formation energy at the valence-band top of 7.15 eV at a charge of −2. So which charges are stable isn't settled, nor is any level or energy that this undercuts. With the Fermi level at the valence-band top, Br on Se's site and a distant vacancy of Br together cost 0.6 eV less, so there this vacancy may turn into such a pair. The hybrid ran only on its structures, so a level beside a charge of −2 isn't settled here either.", "As the Fermi level rises through the gap, the defect's charge seems to go from +2 to 0. (+2/0) lies 1.38 eV above the valence-band top and 1.77 eV below the conduction-band bottom. It takes more than one electron at once (negative U), and there the charge +1 lies 0.18 eV higher. No negative state was found to be stable in the gap.", "Counting from the valence-band top, the study from r²SCAN+rVV10's energies, in the same gap, has (+2/0) at 1.22 eV.", "At a charge of +2, one In atom nearby moves 1.4 Å away from the site, and then has 4 Se at 2.48 to 2.85 Å. At a charge of 0, its nearest In (at first 2.55 Å away) moves about 0.75 Å inwards.", "No run was made at a negative charge, since the search stops where PBEsol shows no level of the defect's own for more electrons, so such a state isn't ruled out.", "HSE06 often makes so wide a gap too narrow, by a few tenths of an eV or, in the widest, by over 2 eV, so levels may lie further from one edge or both than is given, and one just inside the true gap may be missed."]}, "run_times": {"this_property": ["Our DFT code, r²SCAN single point, 2 runs (18 atoms): 13 s (16 k-points) and 21 s (75 k-points) on 4 vCPUs (AMD EPYC).", "Our DFT code, r²SCAN single point with band energies (18 atoms, 16 k-points, bands at 37 k-points): 15 s on 16 vCPUs (AMD EPYC).", "Our DFT code, r²SCAN single point with band energies, 2 runs (18 atoms, 16 k-points): 19 s (bands at 6 k-points) and 26 s (bands at 13 k-points) on 4 vCPUs (AMD EPYC).", "Our DFT code, HSE06 single point with band energies (18 atoms, 16 k-points, bands at 2 k-points): 2.0 min on 16 vCPUs (Intel Xeon).", "Our DFT code, r²SCAN single point with band energies (18 atoms, 32 k-points, bands at 4 k-points): 9 s on 4 vCPUs (AMD EPYC).", "Our DFT code, r²SCAN DFPT Γ-point phonons, permittivity and Born charges with their ground state (18 atoms, 32 k-points, further k-points of its own for the field's response): 92 s on 16 vCPUs (Intel Xeon).", "pydefect, finite-size charge corrections, 8 runs: 2 to 3 s each on 4 vCPUs, summing to 22 s.", "Its runs, timed or not, include those on the perfect crystal, and the semilocal search for the defect's structures."]}}